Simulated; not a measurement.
{"formula": "La2Ni2Al", "space_group": "C2/c", "property": "orbital make-up of the electronic states", "method": {"name": "r²SCAN, with Löwdin's projections of the states", "program": "our DFT code", "known_error": "In our tests on 61 crystals, our DFT code and VASP agreed within 0.05 eV on a centre and 1 point on a share nine times in ten, but another choice of orbitals often changes a share by 10 to 60% of itself, and typically moves a centre by 0.1 eV, or by 0.3 for an early metal's d and 0.7 for a metal's p."}, "notes": ["Our DFT code projects the states on free atoms' orbitals, made orthogonal by Löwdin's method, and our own script averages over energy, so counts and shares are approximate.", "A shell's centre is the mean energy of the middle 80% of its filled states, over all its element's atoms, and its marks are the means around their 10% and 90% points. Its count includes its share of the bonds, so a formally empty shell has one too.", "Energies are from the Fermi level, and states are counted down to −12 eV, or −17 for La 5d and Al 3p. A shell may have gaps between its marks, so its centre is a mean and needn't be a level. Weight in a distant band can pull a mark far out, and the centre too.", "Densities of states are of both spins, and are converged to about 5%, except beside narrow peaks and in dips. Those at the Fermi level are averaged over about 0.1 eV, so beside a steep edge they take in its tail.", "The rest of the states lies in shells that aren't named, such as most elements' outer s, or in no orbital, as between the atoms. Most metals' empty p shells aren't projected on, so their neighbours' counts and shares take in part of that weight.", "The d shell of La is wide enough to take in part of the neighbours' states, so its weight in the filled states and at the Fermi level can be too high.", "The f shell of La is empty in the free atom, so its count is mixed in from other states, and its weight in the filled states and at the Fermi level depends much on the projection."], "structure": {"cell": {"a": 9.613, "b": 5.607, "c": 7.998, "beta": 104.87}, "sites": [["La", "8f", 0.1469, 0.1539, 0.1475], ["Ni", "8f", 0.1312, 0.3668, 0.5027], ["Al", "4e", 0, 0.636, 0.25]], "relaxed_in": "r²SCAN", "starting_structure": "a calculated one from the Alexandria database"}, "values": {"filled_shells": {"La 5d": {"electrons_per_atom": 2.4, "centre_eV": -2.16, "lower_mark_eV": -4.8, "upper_mark_eV": -0.4}, "La 4f": {"electrons_per_atom": 0.2, "centre_eV": -1.55, "lower_mark_eV": -3.0, "upper_mark_eV": -0.3}, "Ni 3d": {"electrons_per_atom": 8.9, "centre_eV": -1.92, "lower_mark_eV": -2.6, "upper_mark_eV": -1.1}, "Al 3p": {"electrons_per_atom": 2.2, "centre_eV": -2.16, "lower_mark_eV": -4.1, "upper_mark_eV": -0.4}}, "states_at_the_fermi_level_per_eV_per_atom": 0.7, "mean_states_per_eV_per_atom_in_ranges_from_the_fermi_level": {"−1.5 to 0 eV": 0.91, "−0.3 to 0 eV": 0.68, "0 to 0.3 eV": 0.68, "0 to 1.5 eV": 0.93}, "shares_at_the_fermi_level_percent": {"La 5d": 44, "Ni 3d": 25, "Al 3p": 15, "La 4f": 5, "the rest": 11}, "states_at_the_fermi_level_per_eV_per_atom_of_its_element": {"La 5d": 0.76, "La 4f": 0.088, "Ni 3d": 0.44, "Al 3p": 0.53}}, "ground_state": {"method": "r²SCAN", "program": "our DFT code", "energy_above_hull_meV_per_atom": 15, "magnetic_order": "none"}, "notes_on_the_results": {"notes": ["Within 1.5 eV of the Fermi level the density of states, per eV and atom and averaged over about 0.1 eV, is highest (2.06) at −1.45 eV. It stays above half of that from −2.78 to −1.27 eV, which reaches beyond those 1.5 eV. Within 1.5 eV of the Fermi level it is lowest (0.64) at −0.55 eV."]}, "run_times": {"this_property": ["Our DFT code, r²SCAN single point with density of states (10 atoms, 320 k-points, 1,764-point k-mesh for the density of states): 48 s on 16 vCPUs (AMD EPYC)."]}}